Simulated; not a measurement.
{"material": "amorphous Y₀.₉Nb₀.₁O₁.₆ on GaN", "family": "amorphous insulators on GaN and silicon carbide", "design": {"channel": "GaN", "host": "Y", "guest": "Nb", "share": 0.1, "nitrogen": 0}, "what": "one periodic stack of amorphous Y₀.₉Nb₀.₁O₁.₆ and GaN(0001), with two interfaces", "formula": "Ga120Nb4Y36H18N120O73", "method": "Quenched from the melt with the learned potential PET-MAD, and partly relaxed in r²SCAN with the channel's inner planes held. The barriers use this stack's line-up, HSE06 edges for the channel, and dielectric-dependent PBE0 edges for the vibrating glass. The channel is two mirrored halves, whose backs are capped with hydrogen and face each other across a gap.", "check_against_measurements": {"summary": "Barriers for holes were compared with 18 photoemission values from three groups, mostly of simple oxides on GaN. A change of insulator within one group's values was 0.63 eV off, against 1.03 eV for predicting no change, but among the metal oxides alone it was hardly better than predicting no change. Barriers for electrons failed the same check (1.6 eV off, no better than no change), and oxynitrides, the interface's own dipole and the other properties are unchecked.", "properties": {"barrier for holes": {"bar": "missed, with an error in a change of 0.63 eV, where 0.5 was allowed and predicting no change gives 1.03", "least_change_taken_as_resolved": "0.65 eV"}}, "failed": {"barrier for electrons": "an error in a change of 1.63 eV, against a bar of 0.50 and 1.60 for predicting no change"}}, "known_limit": "Against 12 measured cases on GaN and SiC, ten of this method's conduction edges were within about 0.8 eV, as often high as low. MgO's was about 3 eV too low, and that of an oxide of Al and Ti 1.5 eV too high. So a change in the barrier for electrons between insulators was no better than predicting none.", "caveats": ["By our own rule, a cell is partly crystallised if its cations' strongest Bragg peak is over half a perfect crystal's. Glassy ones have 0.15 to 0.4 of it, and some lie between.", "The hybrid's gaps of these glasses can miss those of real films by about 2 eV either way. Silica's is 9.9 eV against a measured 8.9 (Afanas'ev and Stesmans, 2000), and MgO's barriers on GaN are 2.3 eV for holes and 0.1 for electrons, against a measured 1.2 and 2.8 (Supardan and colleagues, 2019)."], "quench_ps": 13.8, "partly_crystallised": false, "strongest_bragg_peak_of_the_cations": 0.408, "barriers_ev": {"electrons": 1.747, "holes": 0.791}, "r2scan_gap_at_one_k_point_ev": 2.124, "largest_force_left_ev_angstrom": 0.058, "structure_from_learned_potential": {"lattice_angstrom": [[9.567, 5.524, 0.0], [-9.567, 5.524, 0.0], [0.0, 0.0, 46.105]], "sites_fractional": [["Ga", 0.0035, 0.4953, 0.6084], ["Ga", 0.1705, 0.8243, 0.6091], ["Ga", 0.0061, 0.0051, 0.6074], ["Ga", 0.1748, 0.3363, 0.6096], ["Ga", 0.3456, 0.6678, 0.6077], ["Ga", 0.3302, 0.1565, 0.6075], ["Ga", 0.5055, 0.4998, 0.608], ["Ga", 0.6771, 0.8367, 0.6098], ["Ga", 0.5011, 0.9988, 0.6079], ["Ga", 0.6663, 0.3285, 0.608], ["Ga", 0.8389, 0.6732, 0.6104], ["Ga", 0.8296, 0.1622, 0.609], ["N", 0.1714, 0.659, 0.5943], ["N", 0.3329, 0.9927, 0.5938], ["N", 0.1706, 0.1692, 0.5941], ["N", 0.3392, 0.4992, 0.5939], ["N", 0.5101, 0.8367, 0.595], ["N", 0.4996, 0.3282, 0.595], ["N", 0.6726, 0.6682, 0.595], ["N", 0.8375, 0.0014, 0.5944], ["N", 0.6673, 0.165, 0.5938], ["N", 0.836, 0.5022, 0.5966], ["N", 0.0065, 0.8351, 0.5957], ["N", 0.0011, 0.3278, 0.5956], ["Ga", 0.1674, 0.6657, 0.5522], ["Ga", 0.3332, 0.9988, 0.552], ["Ga", 0.1671, 0.1675, 0.5521], ["Ga", 0.3337, 0.4996, 0.5521], ["Ga", 0.5017, 0.834, 0.5524], ["Ga", 0.4997, 0.3326, 0.5524], ["Ga", 0.6677, 0.6672, 0.5525], ["Ga", 0.8333, 0.0001, 0.5522], ["Ga", 0.6669, 0.1663, 0.5519], ["Ga", 0.8338, 0.5008, 0.553], ["Ga", 0.001, 0.8334, 0.5527], ["Ga", 0.0002, 0.3322, 0.5528], ["N", 0.0, 0.5, 0.5383], ["N", 0.1667, 0.8333, 0.5383], ["N", 0.0, 0.0, 0.5383], ["N", 0.1667, 0.3333, 0.5383], ["N", 0.3333, 0.6667, 0.5383], ["N", 0.3333, 0.1667, 0.5383], ["N", 0.5, 0.5, 0.5383], ["N", 0.6667, 0.8333, 0.5383], ["N", 0.5, 0.0, 0.5383], ["N", 0.6667, 0.3333, 0.5383], ["N", 0.8333, 0.6667, 0.5383], ["N", 0.8333, 0.1667, 0.5383], ["Ga", 0.0, 0.5, 0.4959], ["Ga", 0.1667, 0.8333, 0.4959], ["Ga", 0.0, 0.0, 0.4959], ["Ga", 0.1667, 0.3333, 0.4959], ["Ga", 0.3333, 0.6667, 0.4959], ["Ga", 0.3333, 0.1667, 0.4959], ["Ga", 0.5, 0.5, 0.4959], ["Ga", 0.6667, 0.8333, 0.4959], ["Ga", 0.5, 0.0, 0.4959], ["Ga", 0.6667, 0.3333, 0.4959], ["Ga", 0.8333, 0.6667, 0.4959], ["Ga", 0.8333, 0.1667, 0.4959], ["N", 0.1667, 0.6667, 0.482], ["N", 0.3333, 1.0, 0.482], ["N", 0.1667, 0.1667, 0.482], ["N", 0.3333, 0.5, 0.482], ["N", 0.5, 0.8333, 0.482], ["N", 0.5, 0.3333, 0.482], ["N", 0.6667, 0.6667, 0.482], ["N", 0.8333, 1.0, 0.482], ["N", 0.6667, 0.1667, 0.482], ["N", 0.8333, 0.5, 0.482], ["N", 0.0, 0.8333, 0.482], ["N", 1.0, 0.3333, 0.482], ["Ga", 0.1667, 0.6667, 0.4396], ["Ga", 0.3333, 1.0, 0.4396], ["Ga", 0.1667, 0.1667, 0.4396], ["Ga", 0.3333, 0.5, 0.4396], ["Ga", 0.5, 0.8333, 0.4396], ["Ga", 0.5, 0.3333, 0.4396], ["Ga", 0.6667, 0.6667, 0.4396], ["Ga", 0.8333, 1.0, 0.4396], ["Ga", 0.6667, 0.1667, 0.4396], ["Ga", 0.8333, 0.5, 0.4396], ["Ga", 0.0, 0.8333, 0.4396], ["Ga", 1.0, 0.3333, 0.4396], ["N", 0.0, 0.5, 0.4257], ["N", 0.1667, 0.8333, 0.4257], ["N", 0.0, 0.0, 0.4257], ["N", 0.1667, 0.3333, 0.4257], ["N", 0.3333, 0.6667, 0.4257], ["N", 0.3333, 0.1667, 0.4257], ["N", 0.5, 0.5, 0.4257], ["N", 0.6667, 0.8333, 0.4257], ["N", 0.5, 0.0, 0.4257], ["N", 0.6667, 0.3333, 0.4257], ["N", 0.8333, 0.6667, 0.4257], ["N", 0.8333, 0.1667, 0.4257], ["Ga", 0.0, 0.5, 0.3832], ["Ga", 0.1667, 0.8333, 0.3832], ["Ga", 0.0, 0.0, 0.3832], ["Ga", 0.1667, 0.3333, 0.3832], ["Ga", 0.3333, 0.6667, 0.3832], ["Ga", 0.3333, 0.1667, 0.3832], ["Ga", 0.5, 0.5, 0.3832], ["Ga", 0.6667, 0.8333, 0.3832], ["Ga", 0.5, 0.0, 0.3832], ["Ga", 0.6667, 0.3333, 0.3832], ["Ga", 0.8333, 0.6667, 0.3832], ["Ga", 0.8333, 0.1667, 0.3832], ["N", 0.1667, 0.6667, 0.3694], ["N", 0.3333, 1.0, 0.3694], ["N", 0.1667, 0.1667, 0.3694], ["N", 0.3333, 0.5, 0.3694], ["N", 0.5, 0.8333, 0.3694], ["N", 0.5, 0.3333, 0.3694], ["N", 0.6667, 0.6667, 0.3694], ["N", 0.8333, 1.0, 0.3694], ["N", 0.6667, 0.1667, 0.3694], ["N", 0.8333, 0.5, 0.3694], ["N", 0.0, 0.8333, 0.3694], ["N", 1.0, 0.3333, 0.3694], ["H", 0.3333, 1.0, 0.3472], ["H", 0.1667, 0.1667, 0.3472], ["H", 0.3333, 0.5, 0.3472], ["H", 0.5, 0.8333, 0.3472], ["H", 0.6667, 0.6667, 0.3472], ["H", 0.6667, 0.1667, 0.3472], ["H", 0.8333, 0.5, 0.3472], ["H", 0.0, 0.8333, 0.3472], ["H", 1.0, 0.3333, 0.3472], ["Ga", 0.9983, 0.5043, 0.9982], ["Ga", 0.1671, 0.8289, 0.9961], ["Ga", 0.0084, 0.0053, 0.9993], ["Ga", 0.1678, 0.3329, 0.0026], ["Ga", 0.3364, 0.6721, 0.9988], ["Ga", 0.331, 0.1622, 0.9972], ["Ga", 0.5, 0.5008, 0.0072], ["Ga", 0.6604, 0.8351, 0.0016], ["Ga", 0.4973, 0.0014, 0.9998], ["Ga", 0.6742, 0.3457, 0.997], ["Ga", 0.8327, 0.6724, 1.0], ["Ga", 0.832, 0.1676, 0.0073], ["N", 0.1668, 0.6652, 0.0133], ["N", 0.3292, 0.9973, 0.0134], ["N", 0.1711, 0.1679, 0.0148], ["N", 0.3338, 0.5035, 0.0142], ["N", 0.4974, 0.837, 0.0153], ["N", 0.5002, 0.332, 0.0125], ["N", 0.6647, 0.6698, 0.0151], ["N", 0.8364, 0.0013, 0.0138], ["N", 0.6671, 0.1738, 0.0133], ["N", 0.8344, 0.506, 0.0139], ["N", 0.0033, 0.8363, 0.013], ["N", 0.9996, 0.3366, 0.0139], ["Ga", 0.1668, 0.6675, 0.0554], ["Ga", 0.3315, 0.9986, 0.0554], ["Ga", 0.1677, 0.1657, 0.0565], ["Ga", 0.3326, 0.5016, 0.0572], ["Ga", 0.4988, 0.8337, 0.0567], ["Ga", 0.4996, 0.3306, 0.0562], ["Ga", 0.6683, 0.6682, 0.0575], ["Ga", 0.8345, 0.9988, 0.057], ["Ga", 0.6645, 0.1674, 0.0566], ["Ga", 0.8336, 0.5006, 0.0559], ["Ga", 0.0019, 0.8338, 0.0554], ["Ga", 0.0012, 0.336, 0.057], ["N", 0.0, 0.5, 0.0702], ["N", 0.1667, 0.8333, 0.0702], ["N", 0.0, 0.0, 0.0702], ["N", 0.1667, 0.3333, 0.0702], ["N", 0.3333, 0.6667, 0.0702], ["N", 0.3333, 0.1667, 0.0702], ["N", 0.5, 0.5, 0.0702], ["N", 0.6667, 0.8333, 0.0702], ["N", 0.5, 0.0, 0.0702], ["N", 0.6667, 0.3333, 0.0702], ["N", 0.8333, 0.6667, 0.0702], ["N", 0.8333, 0.1667, 0.0702], ["Ga", 0.0, 0.5, 0.1127], ["Ga", 0.1667, 0.8333, 0.1127], ["Ga", 0.0, 0.0, 0.1127], ["Ga", 0.1667, 0.3333, 0.1127], ["Ga", 0.3333, 0.6667, 0.1127], ["Ga", 0.3333, 0.1667, 0.1127], ["Ga", 0.5, 0.5, 0.1127], ["Ga", 0.6667, 0.8333, 0.1127], ["Ga", 0.5, 0.0, 0.1127], ["Ga", 0.6667, 0.3333, 0.1127], ["Ga", 0.8333, 0.6667, 0.1127], ["Ga", 0.8333, 0.1667, 0.1127], ["N", 0.1667, 0.6667, 0.1265], ["N", 0.3333, 1.0, 0.1265], ["N", 0.1667, 0.1667, 0.1265], ["N", 0.3333, 0.5, 0.1265], ["N", 0.5, 0.8333, 0.1265], ["N", 0.5, 0.3333, 0.1265], ["N", 0.6667, 0.6667, 0.1265], ["N", 0.8333, 1.0, 0.1265], ["N", 0.6667, 0.1667, 0.1265], ["N", 0.8333, 0.5, 0.1265], ["N", 0.0, 0.8333, 0.1265], ["N", 1.0, 0.3333, 0.1265], ["Ga", 0.1667, 0.6667, 0.169], ["Ga", 0.3333, 1.0, 0.169], ["Ga", 0.1667, 0.1667, 0.169], ["Ga", 0.3333, 0.5, 0.169], ["Ga", 0.5, 0.8333, 0.169], ["Ga", 0.5, 0.3333, 0.169], ["Ga", 0.6667, 0.6667, 0.169], ["Ga", 0.8333, 1.0, 0.169], ["Ga", 0.6667, 0.1667, 0.169], ["Ga", 0.8333, 0.5, 0.169], ["Ga", 0.0, 0.8333, 0.169], ["Ga", 1.0, 0.3333, 0.169], ["N", 0.0, 0.5, 0.1829], ["N", 0.1667, 0.8333, 0.1829], ["N", 0.0, 0.0, 0.1829], ["N", 0.1667, 0.3333, 0.1829], ["N", 0.3333, 0.6667, 0.1829], ["N", 0.3333, 0.1667, 0.1829], ["N", 0.5, 0.5, 0.1829], ["N", 0.6667, 0.8333, 0.1829], ["N", 0.5, 0.0, 0.1829], ["N", 0.6667, 0.3333, 0.1829], ["N", 0.8333, 0.6667, 0.1829], ["N", 0.8333, 0.1667, 0.1829], ["Ga", 0.0, 0.5, 0.2253], ["Ga", 0.1667, 0.8333, 0.2253], ["Ga", 0.0, 0.0, 0.2253], ["Ga", 0.1667, 0.3333, 0.2253], ["Ga", 0.3333, 0.6667, 0.2253], ["Ga", 0.3333, 0.1667, 0.2253], ["Ga", 0.5, 0.5, 0.2253], ["Ga", 0.6667, 0.8333, 0.2253], ["Ga", 0.5, 0.0, 0.2253], ["Ga", 0.6667, 0.3333, 0.2253], ["Ga", 0.8333, 0.6667, 0.2253], ["Ga", 0.8333, 0.1667, 0.2253], ["N", 0.1667, 0.6667, 0.2392], ["N", 0.3333, 1.0, 0.2392], ["N", 0.1667, 0.1667, 0.2392], ["N", 0.3333, 0.5, 0.2392], ["N", 0.5, 0.8333, 0.2392], ["N", 0.5, 0.3333, 0.2392], ["N", 0.6667, 0.6667, 0.2392], ["N", 0.8333, 1.0, 0.2392], ["N", 0.6667, 0.1667, 0.2392], ["N", 0.8333, 0.5, 0.2392], ["N", 0.0, 0.8333, 0.2392], ["N", 1.0, 0.3333, 0.2392], ["H", 0.3333, 1.0, 0.2613], ["H", 0.1667, 0.1667, 0.2613], ["H", 0.3333, 0.5, 0.2613], ["H", 0.5, 0.8333, 0.2613], ["H", 0.6667, 0.6667, 0.2613], ["H", 0.6667, 0.1667, 0.2613], ["H", 0.8333, 0.5, 0.2613], ["H", 0.0, 0.8333, 0.2613], ["H", 1.0, 0.3333, 0.2613], ["O", 0.1691, 0.3186, 0.9638], ["O", 0.5917, 0.9661, 0.8504], ["Y", 0.4666, 0.0719, 0.8662], ["Nb", 0.6474, 0.1517, 0.6746], ["O", 0.4905, 0.1011, 0.7875], ["O", 0.8669, 0.5631, 0.7161], ["Y", 0.2029, 0.5802, 0.7929], ["Y", 0.1139, 0.058, 0.731], ["Y", 0.1588, 0.416, 0.8674], ["Y", 0.8369, 0.4968, 0.6707], ["Y", 0.7673, 0.0564, 0.8809], ["O", 0.2327, 0.7632, 0.703], ["Y", 0.6949, 0.5871, 0.7342], ["O", 0.5624, 0.9896, 0.7029], ["O", 0.994, 0.7893, 0.8422], ["O", 0.0222, 0.0233, 0.959], ["O", 0.9873, 0.5074, 0.9589], ["O", 0.3253, 0.9048, 0.8296], ["O", 0.6242, 0.287, 0.8483], ["O", 0.1596, 0.8072, 0.9562], ["O", 0.6372, 0.6491, 0.8424], ["Y", 0.859, 0.5731, 0.9301], ["O", 0.9055, 0.2688, 0.8638], ["O", 0.8476, 0.3725, 0.8129], ["Nb", 0.4093, 0.8479, 0.7297], ["Y", 0.2476, 0.2785, 0.7962], ["Y", 0.9196, 0.9061, 0.7971], ["O", 0.649, 0.8465, 0.963], ["O", 0.0686, 0.3416, 0.7793], ["O", 0.7394, 0.5264, 0.8874], ["O", 0.1028, 0.4322, 0.7075], ["O", 0.2102, 0.2495, 0.7043], ["O", 0.6851, 0.3748, 0.9576], ["Y", 0.0721, 0.7304, 0.7346], ["Y", 0.167, 0.9724, 0.9291], ["Y", 0.5015, 0.2082, 0.7409], ["O", 0.1926, 0.3496, 0.6496], ["O", 0.1466, 0.0516, 0.8118], ["O", 0.3434, 0.4964, 0.7741], ["Y", 0.5448, 0.6736, 0.6753], ["Y", 0.8557, 0.4319, 0.8584], ["Nb", 0.893, 0.8782, 0.6745], ["O", 0.5091, 0.2035, 0.6922], ["O", 0.5072, 0.0171, 0.9609], ["O", 0.5909, 0.4391, 0.7675], ["O", 0.9627, 0.051, 0.7604], ["O", 0.6738, 0.3161, 0.6484], ["O", 0.3015, 0.1249, 0.6469], ["Y", 0.2635, 0.9689, 0.7887], ["Y", 0.8195, 0.87, 0.9375], ["O", 0.187, 0.7914, 0.6474], ["O", 0.0506, 0.8863, 0.6961], ["Y", 0.5219, 0.415, 0.8663], ["O", 0.8595, 0.6952, 0.6521], ["O", 0.5009, 0.0174, 0.648], ["O", 0.5862, 0.0668, 0.9046], ["O", 0.9953, 0.0214, 0.6479], ["Y", 0.2965, 0.4513, 0.7285], ["Y", 0.1625, 0.7576, 0.8618], ["O", 0.6652, 0.8281, 0.8995], ["Y", 0.7613, 0.9348, 0.7402], ["O", 0.9135, 0.0348, 0.7009], ["O", 0.872, 0.1034, 0.9267], ["O", 0.2936, 0.7882, 0.7648], ["Y", 0.9201, 0.2217, 0.8143], ["Y", 0.5451, 0.5895, 0.7984], ["Y", 0.1146, 0.0542, 0.8584], ["O", 0.8103, 0.2774, 0.6968], ["O", 0.7116, 0.2735, 0.7558], ["O", 0.1294, 0.5587, 0.8387], ["Y", 0.1703, 0.6049, 0.9305], ["Y", 0.9242, 0.3752, 0.7438], ["O", 0.385, 0.6741, 0.647], ["O", 0.7975, 0.1472, 0.6493], ["O", 0.5209, 0.5009, 0.6477], ["O", 0.4486, 0.2319, 0.8942], ["Y", 0.3005, 0.9655, 0.6756], ["O", 0.3398, 0.9876, 0.7289], ["O", 0.3326, 0.1434, 0.9579], ["O", 0.7166, 0.8361, 0.6496], ["O", 0.5564, 0.8826, 0.7556], ["O", 0.1284, 0.2568, 0.8369], ["O", 0.3489, 0.6815, 0.9595], ["O", 0.018, 0.585, 0.8951], ["O", 0.4377, 0.706, 0.815], ["Y", 0.5068, 0.8626, 0.9318], ["O", 0.9465, 0.811, 0.9109], ["O", 0.4506, 0.3728, 0.8192], ["O", 0.7342, 0.7478, 0.7685], ["O", 0.1395, 0.1495, 0.9045], ["O", 0.0001, 0.4814, 0.6492], ["Y", 0.3804, 0.3141, 0.6717], ["O", 0.0587, 0.871, 0.7642], ["Y", 0.5417, 0.9313, 0.8035], ["Y", 0.5287, 0.1959, 0.9341], ["Y", 0.6374, 0.3168, 0.8001], ["O", 0.2962, 0.1781, 0.7599], ["O", 0.4026, 0.6792, 0.712], ["Y", 0.4901, 0.7246, 0.863], ["O", 0.1049, 0.3868, 0.9137], ["O", 0.8946, 0.976, 0.8561], ["O", 0.8101, 0.6897, 0.9616], ["O", 0.0391, 0.5702, 0.7641], ["O", 0.2347, 0.9627, 0.8837], ["O", 0.3791, 0.5022, 0.8738], ["O", 0.4957, 0.4851, 0.7077], ["Nb", 0.0656, 0.219, 0.9314], ["Y", 0.0056, 0.241, 0.6769], ["O", 0.7386, 0.7714, 0.7049], ["Y", 0.8213, 0.7517, 0.87], ["Y", 0.2005, 0.6076, 0.6715], ["O", 0.7719, 0.0088, 0.799], ["O", 0.3371, 0.7448, 0.8955]]}, "structure_after_r2scan": {"lattice_angstrom": [[9.567, 5.524, 0.0], [-9.567, 5.524, 0.0], [0.0, 0.0, 46.105]], "sites_fractional": [["Ga", 0.0012, 0.4958, 0.6084], ["Ga", 0.1694, 0.8246, 0.6091], ["Ga", 0.0039, 0.0059, 0.609], ["Ga", 0.1723, 0.3366, 0.61], ["Ga", 0.3444, 0.6679, 0.6076], ["Ga", 0.3283, 0.1564, 0.6075], ["Ga", 0.5035, 0.4993, 0.6082], ["Ga", 0.6749, 0.8361, 0.6103], ["Ga", 0.4996, 0.9988, 0.6081], ["Ga", 0.6644, 0.3285, 0.6082], ["Ga", 0.8377, 0.6745, 0.6109], ["Ga", 0.8273, 0.1619, 0.6095], ["N", 0.1703, 0.6591, 0.5943], ["N", 0.332, 0.993, 0.5938], ["N", 0.1678, 0.1689, 0.5946], ["N", 0.3374, 0.4986, 0.594], ["N", 0.5092, 0.8372, 0.595], ["N", 0.498, 0.328, 0.595], ["N", 0.671, 0.6682, 0.5952], ["N", 0.8359, 0.0011, 0.5949], ["N", 0.666, 0.1653, 0.5939], ["N", 0.834, 0.5028, 0.5967], ["N", 0.0051, 0.8367, 0.5962], ["N", 0.9988, 0.3277, 0.5958], ["Ga", 0.1673, 0.6657, 0.5523], ["Ga", 0.3332, 0.9989, 0.5521], ["Ga", 0.1665, 0.1673, 0.5524], ["Ga", 0.3334, 0.4993, 0.5522], ["Ga", 0.5019, 0.8343, 0.5526], ["Ga", 0.4995, 0.3326, 0.5525], ["Ga", 0.6676, 0.6673, 0.5528], ["Ga", 0.8334, 0.0001, 0.5526], ["Ga", 0.6667, 0.1664, 0.5521], ["Ga", 0.8335, 0.5011, 0.5531], ["Ga", 0.0008, 0.834, 0.5531], ["Ga", 1.0, 0.3321, 0.553], ["N", 0.0, 0.5, 0.5383], ["N", 0.1667, 0.8333, 0.5383], ["N", 0.0, 0.0, 0.5383], ["N", 0.1667, 0.3333, 0.5383], ["N", 0.3333, 0.6667, 0.5383], ["N", 0.3333, 0.1667, 0.5383], ["N", 0.5, 0.5, 0.5383], ["N", 0.6667, 0.8333, 0.5383], ["N", 0.5, 0.0, 0.5383], ["N", 0.6667, 0.3333, 0.5383], ["N", 0.8333, 0.6667, 0.5383], ["N", 0.8333, 0.1667, 0.5383], ["Ga", 0.0, 0.5, 0.4959], ["Ga", 0.1667, 0.8333, 0.4959], ["Ga", 0.0, 0.0, 0.4959], ["Ga", 0.1667, 0.3333, 0.4959], ["Ga", 0.3333, 0.6667, 0.4959], ["Ga", 0.3333, 0.1667, 0.4959], ["Ga", 0.5, 0.5, 0.4959], ["Ga", 0.6667, 0.8333, 0.4959], ["Ga", 0.5, 0.0, 0.4959], ["Ga", 0.6667, 0.3333, 0.4959], ["Ga", 0.8333, 0.6667, 0.4959], ["Ga", 0.8333, 0.1667, 0.4959], ["N", 0.1667, 0.6667, 0.482], ["N", 0.3333, 1.0, 0.482], ["N", 0.1667, 0.1667, 0.482], ["N", 0.3333, 0.5, 0.482], ["N", 0.5, 0.8333, 0.482], ["N", 0.5, 0.3333, 0.482], ["N", 0.6667, 0.6667, 0.482], ["N", 0.8333, 1.0, 0.482], ["N", 0.6667, 0.1667, 0.482], ["N", 0.8333, 0.5, 0.482], ["N", 0.0, 0.8333, 0.482], ["N", 1.0, 0.3333, 0.482], ["Ga", 0.1667, 0.6667, 0.4396], ["Ga", 0.3333, 1.0, 0.4396], ["Ga", 0.1667, 0.1667, 0.4396], ["Ga", 0.3333, 0.5, 0.4396], ["Ga", 0.5, 0.8333, 0.4396], ["Ga", 0.5, 0.3333, 0.4396], ["Ga", 0.6667, 0.6667, 0.4396], ["Ga", 0.8333, 1.0, 0.4396], ["Ga", 0.6667, 0.1667, 0.4396], ["Ga", 0.8333, 0.5, 0.4396], ["Ga", 0.0, 0.8333, 0.4396], ["Ga", 1.0, 0.3333, 0.4396], ["N", 0.0, 0.5, 0.4257], ["N", 0.1667, 0.8333, 0.4257], ["N", 0.0, 0.0, 0.4257], ["N", 0.1667, 0.3333, 0.4257], ["N", 0.3333, 0.6667, 0.4257], ["N", 0.3333, 0.1667, 0.4257], ["N", 0.5, 0.5, 0.4257], ["N", 0.6667, 0.8333, 0.4257], ["N", 0.5, 0.0, 0.4257], ["N", 0.6667, 0.3333, 0.4257], ["N", 0.8333, 0.6667, 0.4257], ["N", 0.8333, 0.1667, 0.4257], ["Ga", 0.0, 0.5, 0.3832], ["Ga", 0.1667, 0.8333, 0.3832], ["Ga", 0.0, 0.0, 0.3832], ["Ga", 0.1667, 0.3333, 0.3832], ["Ga", 0.3333, 0.6667, 0.3832], ["Ga", 0.3333, 0.1667, 0.3832], ["Ga", 0.5, 0.5, 0.3832], ["Ga", 0.6667, 0.8333, 0.3832], ["Ga", 0.5, 0.0, 0.3832], ["Ga", 0.6667, 0.3333, 0.3832], ["Ga", 0.8333, 0.6667, 0.3832], ["Ga", 0.8333, 0.1667, 0.3832], ["N", 0.1667, 0.6667, 0.3694], ["N", 0.3333, 1.0, 0.3694], ["N", 0.1667, 0.1667, 0.3694], ["N", 0.3333, 0.5, 0.3694], ["N", 0.5, 0.8333, 0.3694], ["N", 0.5, 0.3333, 0.3694], ["N", 0.6667, 0.6667, 0.3694], ["N", 0.8333, 1.0, 0.3694], ["N", 0.6667, 0.1667, 0.3694], ["N", 0.8333, 0.5, 0.3694], ["N", 0.0, 0.8333, 0.3694], ["N", 1.0, 0.3333, 0.3694], ["H", 0.3333, 1.0, 0.3472], ["H", 0.1667, 0.1667, 0.3472], ["H", 0.3333, 0.5, 0.3472], ["H", 0.5, 0.8333, 0.3472], ["H", 0.6667, 0.6667, 0.3472], ["H", 0.6667, 0.1667, 0.3472], ["H", 0.8333, 0.5, 0.3472], ["H", 0.0, 0.8333, 0.3472], ["H", 1.0, 0.3333, 0.3472], ["Ga", 0.9961, 0.5043, 0.9978], ["Ga", 0.1653, 0.8294, 0.9954], ["Ga", 0.0055, 0.0047, 0.9985], ["Ga", 0.1649, 0.3323, 0.0021], ["Ga", 0.3331, 0.671, 0.9981], ["Ga", 0.3289, 0.1611, 0.9967], ["Ga", 0.4989, 0.5006, 0.0066], ["Ga", 0.6575, 0.8336, 0.0009], ["Ga", 0.4955, 0.0005, 0.9992], ["Ga", 0.6716, 0.3442, 0.9966], ["Ga", 0.8308, 0.6719, 0.9994], ["Ga", 0.831, 0.168, 0.0067], ["N", 0.1647, 0.6659, 0.0129], ["N", 0.328, 0.9971, 0.0131], ["N", 0.1688, 0.1673, 0.0142], ["N", 0.332, 0.5025, 0.0137], ["N", 0.495, 0.8358, 0.0149], ["N", 0.4981, 0.3314, 0.0123], ["N", 0.6634, 0.6695, 0.015], ["N", 0.8339, 0.0006, 0.0133], ["N", 0.6653, 0.1727, 0.013], ["N", 0.8317, 0.5053, 0.0136], ["N", 0.0016, 0.8364, 0.0125], ["N", 0.9978, 0.3372, 0.0141], ["Ga", 0.1664, 0.6676, 0.0551], ["Ga", 0.3312, 0.9984, 0.0551], ["Ga", 0.1675, 0.1656, 0.056], ["Ga", 0.3323, 0.5015, 0.0568], ["Ga", 0.4984, 0.8336, 0.0563], ["Ga", 0.4993, 0.3305, 0.0559], ["Ga", 0.6682, 0.6682, 0.0572], ["Ga", 0.8342, 0.9987, 0.0566], ["Ga", 0.6642, 0.1673, 0.0563], ["Ga", 0.8333, 0.5007, 0.0556], ["Ga", 0.0017, 0.8338, 0.055], ["Ga", 0.0008, 0.336, 0.0568], ["N", 0.0, 0.5, 0.0702], ["N", 0.1667, 0.8333, 0.0702], ["N", 0.0, 0.0, 0.0702], ["N", 0.1667, 0.3333, 0.0702], ["N", 0.3333, 0.6667, 0.0702], ["N", 0.3333, 0.1667, 0.0702], ["N", 0.5, 0.5, 0.0702], ["N", 0.6667, 0.8333, 0.0702], ["N", 0.5, 0.0, 0.0702], ["N", 0.6667, 0.3333, 0.0702], ["N", 0.8333, 0.6667, 0.0702], ["N", 0.8333, 0.1667, 0.0702], ["Ga", 0.0, 0.5, 0.1127], ["Ga", 0.1667, 0.8333, 0.1127], ["Ga", 0.0, 0.0, 0.1127], ["Ga", 0.1667, 0.3333, 0.1127], ["Ga", 0.3333, 0.6667, 0.1127], ["Ga", 0.3333, 0.1667, 0.1127], ["Ga", 0.5, 0.5, 0.1127], ["Ga", 0.6667, 0.8333, 0.1127], ["Ga", 0.5, 0.0, 0.1127], ["Ga", 0.6667, 0.3333, 0.1127], ["Ga", 0.8333, 0.6667, 0.1127], ["Ga", 0.8333, 0.1667, 0.1127], ["N", 0.1667, 0.6667, 0.1265], ["N", 0.3333, 1.0, 0.1265], ["N", 0.1667, 0.1667, 0.1265], ["N", 0.3333, 0.5, 0.1265], ["N", 0.5, 0.8333, 0.1265], ["N", 0.5, 0.3333, 0.1265], ["N", 0.6667, 0.6667, 0.1265], ["N", 0.8333, 1.0, 0.1265], ["N", 0.6667, 0.1667, 0.1265], ["N", 0.8333, 0.5, 0.1265], ["N", 0.0, 0.8333, 0.1265], ["N", 1.0, 0.3333, 0.1265], ["Ga", 0.1667, 0.6667, 0.169], ["Ga", 0.3333, 1.0, 0.169], ["Ga", 0.1667, 0.1667, 0.169], ["Ga", 0.3333, 0.5, 0.169], ["Ga", 0.5, 0.8333, 0.169], ["Ga", 0.5, 0.3333, 0.169], ["Ga", 0.6667, 0.6667, 0.169], ["Ga", 0.8333, 1.0, 0.169], ["Ga", 0.6667, 0.1667, 0.169], ["Ga", 0.8333, 0.5, 0.169], ["Ga", 0.0, 0.8333, 0.169], ["Ga", 1.0, 0.3333, 0.169], ["N", 0.0, 0.5, 0.1829], ["N", 0.1667, 0.8333, 0.1829], ["N", 0.0, 0.0, 0.1829], ["N", 0.1667, 0.3333, 0.1829], ["N", 0.3333, 0.6667, 0.1829], ["N", 0.3333, 0.1667, 0.1829], ["N", 0.5, 0.5, 0.1829], ["N", 0.6667, 0.8333, 0.1829], ["N", 0.5, 0.0, 0.1829], ["N", 0.6667, 0.3333, 0.1829], ["N", 0.8333, 0.6667, 0.1829], ["N", 0.8333, 0.1667, 0.1829], ["Ga", 0.0, 0.5, 0.2253], ["Ga", 0.1667, 0.8333, 0.2253], ["Ga", 0.0, 0.0, 0.2253], ["Ga", 0.1667, 0.3333, 0.2253], ["Ga", 0.3333, 0.6667, 0.2253], ["Ga", 0.3333, 0.1667, 0.2253], ["Ga", 0.5, 0.5, 0.2253], ["Ga", 0.6667, 0.8333, 0.2253], ["Ga", 0.5, 0.0, 0.2253], ["Ga", 0.6667, 0.3333, 0.2253], ["Ga", 0.8333, 0.6667, 0.2253], ["Ga", 0.8333, 0.1667, 0.2253], ["N", 0.1667, 0.6667, 0.2392], ["N", 0.3333, 1.0, 0.2392], ["N", 0.1667, 0.1667, 0.2392], ["N", 0.3333, 0.5, 0.2392], ["N", 0.5, 0.8333, 0.2392], ["N", 0.5, 0.3333, 0.2392], ["N", 0.6667, 0.6667, 0.2392], ["N", 0.8333, 1.0, 0.2392], ["N", 0.6667, 0.1667, 0.2392], ["N", 0.8333, 0.5, 0.2392], ["N", 0.0, 0.8333, 0.2392], ["N", 1.0, 0.3333, 0.2392], ["H", 0.3333, 1.0, 0.2613], ["H", 0.1667, 0.1667, 0.2613], ["H", 0.3333, 0.5, 0.2613], ["H", 0.5, 0.8333, 0.2613], ["H", 0.6667, 0.6667, 0.2613], ["H", 0.6667, 0.1667, 0.2613], ["H", 0.8333, 0.5, 0.2613], ["H", 0.0, 0.8333, 0.2613], ["H", 1.0, 0.3333, 0.2613], ["O", 0.1472, 0.3154, 0.9635], ["O", 0.5774, 0.9519, 0.8482], ["Y", 0.4488, 0.0576, 0.8649], ["Nb", 0.6401, 0.149, 0.6747], ["O", 0.4823, 0.0935, 0.7854], ["O", 0.8619, 0.5605, 0.7161], ["Y", 0.1863, 0.5693, 0.7924], ["Y", 0.0973, 0.0508, 0.7325], ["Y", 0.1365, 0.4008, 0.8663], ["Y", 0.8315, 0.4955, 0.6708], ["Y", 0.7494, 0.0417, 0.8786], ["O", 0.2276, 0.7595, 0.702], ["Y", 0.691, 0.5847, 0.7355], ["O", 0.556, 0.9876, 0.7038], ["O", 0.9579, 0.7456, 0.8388], ["O", 0.0129, 0.02, 0.9581], ["O", 0.9803, 0.5074, 0.9587], ["O", 0.3103, 0.8885, 0.8281], ["O", 0.6052, 0.2741, 0.8478], ["O", 0.1563, 0.811, 0.9555], ["O", 0.6137, 0.6304, 0.8433], ["Y", 0.8469, 0.5645, 0.9294], ["O", 0.8862, 0.2549, 0.8622], ["O", 0.831, 0.3646, 0.8121], ["Nb", 0.4025, 0.8409, 0.7284], ["Y", 0.2232, 0.26, 0.7955], ["Y", 0.9238, 0.8725, 0.7998], ["O", 0.639, 0.8364, 0.9623], ["O", 0.0482, 0.3363, 0.7779], ["O", 0.7203, 0.5121, 0.8879], ["O", 0.0943, 0.4278, 0.7073], ["O", 0.2039, 0.2424, 0.7051], ["O", 0.677, 0.3682, 0.957], ["Y", 0.0693, 0.7269, 0.7338], ["Y", 0.1598, 0.9716, 0.9275], ["Y", 0.4862, 0.2049, 0.7398], ["O", 0.1866, 0.3498, 0.6501], ["O", 0.1446, 0.0347, 0.8142], ["O", 0.3231, 0.48, 0.7742], ["Y", 0.5404, 0.6693, 0.6759], ["Y", 0.8372, 0.4204, 0.8572], ["Nb", 0.8836, 0.8747, 0.6761], ["O", 0.4986, 0.1976, 0.6915], ["O", 0.5038, 0.0138, 0.9602], ["O", 0.5744, 0.4373, 0.7683], ["O", 0.9668, 0.0467, 0.7684], ["O", 0.6681, 0.315, 0.6486], ["O", 0.2964, 0.1237, 0.6466], ["Y", 0.2586, 0.9637, 0.787], ["Y", 0.8103, 0.8639, 0.9366], ["O", 0.1855, 0.7915, 0.6472], ["O", 0.045, 0.8854, 0.6966], ["Y", 0.5004, 0.3999, 0.8662], ["O", 0.8568, 0.6969, 0.6525], ["O", 0.4966, 0.0154, 0.6481], ["O", 0.5718, 0.0551, 0.9028], ["O", 0.9881, 0.0231, 0.6496], ["Y", 0.2881, 0.447, 0.7283], ["Y", 0.1425, 0.7449, 0.86], ["O", 0.654, 0.8189, 0.8983], ["Y", 0.7581, 0.9408, 0.7476], ["O", 0.9063, 0.0316, 0.7047], ["O", 0.8549, 0.0937, 0.9254], ["O", 0.2857, 0.7828, 0.7644], ["Y", 0.8989, 0.209, 0.8114], ["Y", 0.5249, 0.5732, 0.7986], ["Y", 0.1003, 0.0539, 0.8586], ["O", 0.8031, 0.2765, 0.6964], ["O", 0.6972, 0.2868, 0.7537], ["O", 0.1142, 0.5465, 0.8384], ["Y", 0.1602, 0.5982, 0.9293], ["Y", 0.9101, 0.3753, 0.7429], ["O", 0.383, 0.6717, 0.6466], ["O", 0.7931, 0.1467, 0.6495], ["O", 0.5156, 0.4971, 0.6478], ["O", 0.426, 0.2127, 0.894], ["Y", 0.2902, 0.9632, 0.6758], ["O", 0.3303, 0.9799, 0.7287], ["O", 0.3268, 0.1412, 0.9574], ["O", 0.7118, 0.8345, 0.6503], ["O", 0.5348, 0.8421, 0.7543], ["O", 0.1065, 0.2415, 0.8358], ["O", 0.3383, 0.6757, 0.9588], ["O", 0.0044, 0.5775, 0.8945], ["O", 0.4174, 0.6885, 0.815], ["Y", 0.4975, 0.8552, 0.931], ["O", 0.9358, 0.8079, 0.909], ["O", 0.4271, 0.3567, 0.8194], ["O", 0.7297, 0.7433, 0.7715], ["O", 0.1234, 0.1455, 0.9039], ["O", 0.9956, 0.4835, 0.6489], ["Y", 0.374, 0.3108, 0.672], ["O", 0.0511, 0.8609, 0.764], ["Y", 0.513, 0.9119, 0.8015], ["Y", 0.5214, 0.1893, 0.933], ["Y", 0.6213, 0.308, 0.7993], ["O", 0.2832, 0.1657, 0.7605], ["O", 0.3877, 0.6675, 0.7096], ["Y", 0.4696, 0.7088, 0.8622], ["O", 0.0852, 0.3774, 0.9128], ["O", 0.8775, 0.9558, 0.8508], ["O", 0.8054, 0.6863, 0.9611], ["O", 0.0275, 0.5681, 0.7641], ["O", 0.2127, 0.951, 0.8812], ["O", 0.3565, 0.4864, 0.8737], ["O", 0.4915, 0.4798, 0.7083], ["Nb", 0.0471, 0.2119, 0.9312], ["Y", 0.9986, 0.2344, 0.678], ["O", 0.734, 0.7658, 0.7056], ["Y", 0.8016, 0.735, 0.8693], ["Y", 0.1976, 0.6021, 0.6711], ["O", 0.7343, 0.0306, 0.7896], ["O", 0.3251, 0.7397, 0.895]]}, "definitions": "The barrier for holes is the channel's valence edge less the insulator's, and that for electrons is the insulator's conduction edge less the channel's. By our own rule, the glass's valence edge passes over one filled level for every 20 anions, which in oxides usually puts it 0.2 to 0.7 eV under the highest, and with nitrogen can put it further. Its conduction edge passes over up to as many empty levels that are spread over fewer than ten atoms.", "run_times": ["r²SCAN and HSE06 on the channel's crystal (4 atoms): 11 s on 16 vCPUs (Intel Xeon).", "melt, quench and vibrations of the glass with PET-MAD, 6 runs (99 atoms): 1,892 to 1,961 s each on 4 vCPUs (AMD EPYC).", "r²SCAN relaxation of the glass in the DFT code, 6 runs (99 atoms): 139 to 394 s each on 16 vCPUs (AMD EPYC).", "levels of the glass in the DFT code, once with HSE06 and twice with dielectric-dependent PBE0, 6 runs (99 atoms): 186 to 513 s each on 16 vCPUs (AMD EPYC).", "melt and quench of the insulator on the channel with PET-MAD, 10 runs (281 atoms): 784 to 1,412 s each on 16 vCPUs (AMD EPYC, Intel Xeon).", "r²SCAN relaxation of the stack in the DFT code, 10 runs (371 atoms): 398 to 1,115 s each on 16 vCPUs (AMD EPYC, Intel Xeon)."]}